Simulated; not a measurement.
{"formula": "Rb2PBr5", "space_group": "I4mm", "property": "spin–orbit splittings at the band edges", "method": {"name": "r²SCAN with spin–orbit coupling", "program": "dft", "known_error": "In our tests on 11 semiconductors with no atom heavier than tellurium, r²SCAN's split-off energies were typically 5% under the measured ones (in Carrier and Wei, arXiv:cond-mat/0403409), while its gaps are usually too narrow, and its spin splittings have had only one test against measurement (Sakano et al., arXiv:1205.3005)."}, "notes": ["The bands, and so the gap, were made self-consistent with spin–orbit coupling, with no atom moved.", "Coordinates of k are in the reciprocal axes of the conventional cell.", "The remaining notes are on the crystal's structure and ground state.", "The gap of a halide in r²SCAN+rVV10 is typically 25 to 35% too narrow, by our tests."], "structure": {"cell": {"a": 7.698, "c": 9.228}, "sites": [["Rb", "4b", 0, 0.5, 0], ["P", "2a", 0, 0, 0.2373], ["Br", "2a", 0, 0, 0.9942], ["Br", "8c", 0.2377, 0.2377, 0.25]], "relaxed_in": "r²SCAN+rVV10", "starting_structure": "a calculated one from the Alexandria database"}, "values": {"r²SCAN_gap_without_the_coupling_eV": 2.51, "r²SCAN_gap_with_the_coupling_eV": 2.48, "valence_top_at": "near k = (0.52, 0.46, 0.02)", "conduction_bottom_at": "zone-boundary point k = (0.5, 0, 0.5)", "valence_spin_splitting_meV": 11, "valence_spin_splitting_coefficient_α_eV_Å": 0.15, "conduction_spin_splitting_meV": 0, "conduction_spin_splitting_coefficient_α_eV_Å": "under 0.05"}, "ground_state": {"method": "r²SCAN+rVV10", "program": "dft", "energy_above_hull_meV_per_atom": 27, "magnetic_order": "none"}, "notes_on_the_results": {"notes": ["Without the coupling, neither edge is a threefold level that lies clear of the other bands, so no split-off energy is given.", "Spins at the valence edge: the band's two branches lie 11 meV apart. The edge lies 0.041 Å⁻¹ from the zone-boundary point k = (0.5, 0.5, 0), where time reversal makes them meet, and 2.5 meV higher than the band there. Near that point they part by 2αk, with a linear coefficient α of 0.15 eV Å along [1 −1 0], 0.12 along [1 1 0], and next to nothing at right angles to both. The spins turn the opposite way to k as k goes round the point, in Dresselhaus's pattern. Their component along any one axis makes up at most 60% of their squared length, with each direction of k weighted by its splitting squared. The points that are equivalent to it, or nearly, have other axes, and over them all the share is 50%. Rashba's pattern makes up 1% of the spins' squared length, with the same weights.", "Spins at the conduction edge: the band's two branches lie within 1 meV of each other. Near the zone-boundary point k = (0.5, 0, 0.5) they have no splitting that is linear in k, or one with a coefficient under 0.05 eV Å. The fit gives about 0.034, which is too small to be resolved here."]}, "run_times": {"this_property": ["r²SCAN single point, 2 runs (8 atoms): 17 s (144 k-points) and 19 s (45 k-points) on 4 vCPUs (Intel Xeon).", "r²SCAN single point with band energies, 2 runs (8 atoms, 45 k-points): 13 s (bands at 28 k-points) and 17 s (bands at 38 k-points) on 4 vCPUs (Intel Xeon).", "r²SCAN+SOC single point with band energies (8 atoms, 45 k-points, with a search for the band edges over many further k-points): 17 s on 16 vCPUs (Intel Xeon).", "Together these used 8.9 vCPU-minutes."]}}